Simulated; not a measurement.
{"formula": "Ni3Bi2S2", "space_group": "R-3m", "property": "orbital make-up of the electronic states", "method": {"name": "r²SCAN, with Löwdin's projections of the states", "program": "our DFT code", "known_error": "In our tests on 61 crystals, our DFT code and VASP agreed within 0.05 eV on a centre and 1 point on a share nine times in ten, but another choice of orbitals often changes a share by 10 to 60% of itself, and typically moves a centre by 0.1 eV, or by 0.3 for an early metal's d and 0.7 for a metal's p."}, "notes": ["Our DFT code projects the states on free atoms' orbitals, made orthogonal by Löwdin's method, and our own script averages over energy, so counts and shares are approximate.", "A shell's centre is the mean energy of the middle 80% of its filled states, over all its element's atoms, and its marks are the means around their 10% and 90% points. Its count includes its share of the bonds, so a formally empty shell has one too.", "Energies are from the Fermi level, and states are counted down to −12 eV, or −17 for Bi 6s, Bi 6p and S 3p. A shell may have gaps between its marks, so its centre is a mean and needn't be a level. Weight in a distant band can pull a mark far out, and the centre too.", "Densities of states are of both spins, and are converged to about 5%, except beside narrow peaks and in dips. Those at the Fermi level are averaged over about 0.1 eV, so beside a steep edge they take in its tail.", "The rest of the states lies in shells that aren't named, such as most elements' outer s, or in no orbital, as between the atoms. Most metals' empty p shells aren't projected on, so their neighbours' counts and shares take in part of that weight.", "These states are calculated without spin–orbit coupling, which would split Bi 6p."], "values": {"filled_shells": {"Ni 3d": {"electrons_per_atom": 8.9, "centre_eV": -2.22, "lower_mark_eV": -4.2, "upper_mark_eV": -1.1}, "Bi 6s": {"electrons_per_atom": 1.9, "centre_eV": -11.52, "lower_mark_eV": -12.3, "upper_mark_eV": -6.1}, "Bi 6p": {"electrons_per_atom": 3.1, "centre_eV": -3.88, "lower_mark_eV": -7.2, "upper_mark_eV": -1.1}, "S 3p": {"electrons_per_atom": 4.6, "centre_eV": -4.95, "lower_mark_eV": -6.7, "upper_mark_eV": -1.8}}, "states_at_the_fermi_level_per_eV_per_atom": 0.41, "mean_states_per_eV_per_atom_in_ranges_from_the_fermi_level": {"−1.5 to 0 eV": 0.61, "−0.3 to 0 eV": 0.41, "0 to 0.3 eV": 0.42, "0 to 1.5 eV": 0.54}, "shares_at_the_fermi_level_percent": {"Ni 3d": 42, "Bi 6p": 37, "S 3p": 12, "Bi 6s": 1, "the rest": 8}, "states_at_the_fermi_level_per_eV_per_atom_of_its_element": {"Ni 3d": 0.4, "Bi 6s": 0.018, "Bi 6p": 0.53, "S 3p": 0.17}}, "structure": {"cell": {"a": 5.807, "c": 12.936}, "sites": [["Ni", "9d", 0.5, 0, 0.5], ["Bi", "3a", 0, 0, 0], ["Bi", "3b", 0, 0, 0.5], ["S", "6c", 0, 0, 0.2725]], "relaxed_in": "r²SCAN", "starting_structure": "a calculated one from the Materials Project"}, "ground_state": {"method": "r²SCAN", "program": "our DFT code", "energy_above_hull_meV_per_atom": 57, "magnetic_order": "none"}, "notes_on_the_results": {"notes": ["Within 1.5 eV of the Fermi level the density of states, per eV and atom and averaged over about 0.1 eV, is highest (1.45) at −1.10 eV. It stays above half of that from −1.28 to −0.93 eV. Within 1.5 eV of the Fermi level it is lowest (0.31) at −0.45 eV.", "The remaining notes are on the crystal's structure and ground state.", "The crystal lies 57 meV per atom above another structure of this formula, one from the Materials Project in space group C2/m."]}, "run_times": {"this_property": ["Our DFT code, r²SCAN single point with density of states (7 atoms, 8×8×8 k-mesh, 14×14×14 k-mesh for the density of states): 23 s on 16 vCPUs (Intel Xeon)."]}}